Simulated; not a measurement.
{"formula": "Na2W2O7", "space_group": "Cmc2_1", "property": "dielectric response", "method": {"name": "r²SCAN perturbation theory, at 0 K", "program": "dft", "known_error": "In our tests against measurements, in r²SCAN, electronic permittivities under 5, in transition metals' compounds, were typically 10% off (4 crystals), and static ones over 40 were from 6 to 130% too high, the largest worst (8, mostly measured at room temperature)."}, "notes": ["The indices and the reflectance, at normal incidence, hold well below the gap and above the vibrations, and the polarisability is by Clausius and Mossotti's relation. A single permittivity is a mean over directions, and the single index and the reflectance follow from the mean electronic permittivity. The principal indices are listed lowest first, and the birefringence is their spread.", "Tensors have x along a and y in the plane of a and b, and a Born tensor is that of the atom at its site's listed position, with a row for each direction of the field. An element's sites are numbered in the structure's order.", "The listed frequencies are harmonic, at Γ and transverse, with each degenerate set given once. Stability away from Γ wasn't calculated.", "The static permittivity is for a cell that keeps its shape, so it leaves out any part from a piezoelectric strain.", "The values leave out spin–orbit coupling.", "The remaining notes are on the crystal's structure and ground state.", "A real form can lie above another if it is made at high pressure or temperature. DFT can also misrank two forms, as r²SCAN puts rutile above anatase, and hcp Co above bcc.", "The gap in r²SCAN is typically 20 to 30% too narrow, by our tests."], "structure": {"cell": {"a": 3.797, "b": 26.664, "c": 5.458}, "sites": [["Na", "4a", 0, 0.0505, 0], ["Na", "4a", 0, 0.2149, 0.4523], ["W", "4a", 0, 0.3405, 0.478], ["W", "4a", 0, 0.4447, 1.0033], ["O", "4a", 0, 0.0476, 0.526], ["O", "4a", 0, 0.147, 1.0024], ["O", "4a", 0, 0.29, 0.6891], ["O", "4a", 0, 0.3064, 0.206], ["O", "4a", 0, 0.3915, 0.809], ["O", "4a", 0, 0.4101, 0.3057], ["O", "4a", 0, 0.4911, 0.7428]], "relaxed_in": "r²SCAN", "starting_structure": "a calculated one from the Materials Project"}, "values": {"static_permittivity": 93.7, "electronic_permittivity": 4.3, "ionic_permittivity": 89.4, "refractive_index": 2.07, "principal_refractive_indices": [1.943, 2.059, 2.213], "birefringence": 0.27, "reflectance_below_the_gap": 0.122, "electronic_polarisability_Å3_per_formula_unit": 17.3, "static_permittivity_tensor": [[228, 0, 0], [0, 18.2, 0], [0, 0, 35.1]], "electronic_permittivity_tensor": [[4.9, 0, 0], [0, 3.78, 0], [0, 0, 4.24]], "born_charges_e": [{"site": "Na1", "mean": 1.03, "tensor": [[1.08, 0, 0], [0, 0.79, 0.02], [0, -0.21, 1.21]]}, {"site": "Na2", "mean": 1.33, "tensor": [[1.06, 0, 0], [0, 1.67, 0.14], [0, -0.1, 1.25]]}, {"site": "W1", "mean": 7.11, "tensor": [[9.07, 0, 0], [0, 5.93, -0.14], [0, -0.78, 6.33]]}, {"site": "W2", "mean": 8.01, "tensor": [[9.94, 0, 0], [0, 5.89, -0.99], [0, 0.51, 8.21]]}, {"site": "O1", "mean": -3.18, "tensor": [[-7.26, 0, 0], [0, -0.96, -0.09], [0, 0.15, -1.31]]}, {"site": "O2", "mean": -3.01, "tensor": [[-6.83, 0, 0], [0, -1.18, 0.06], [0, -0.04, -1.03]]}, {"site": "O3", "mean": -1.97, "tensor": [[-1.34, 0, 0], [0, -2.53, 1.11], [0, 1.14, -2.04]]}, {"site": "O4", "mean": -1.69, "tensor": [[-1.09, 0, 0], [0, -1.63, -0.92], [0, -0.9, -2.34]]}, {"site": "O5", "mean": -2.21, "tensor": [[-1.25, 0, 0], [0, -2.37, -1.45], [0, -2.09, -3.02]]}, {"site": "O6", "mean": -2.76, "tensor": [[-1.66, 0, 0], [0, -2.89, 1.91], [0, 1.9, -3.71]]}, {"site": "O7", "mean": -2.66, "tensor": [[-1.72, 0, 0], [0, -2.7, 1.74], [0, 2.24, -3.55]]}], "infrared_active_frequencies_cm-1": [33, 48, 69, 75, 87, 105, 108, 116, 117, 131, 145, 151, 158, 160, 172, 173, 177, 194, 194, 210, 213, 249, 254, 260, 273, 291, 296, 307, 318, 329, 344, 350, 362, 371, 379, 397, 423, 427, 440, 469, 575, 639, 645, 650, 705, 786, 835, 866, 917, 938, 970, 971], "permittivity_that_each_adds": [1.65, 1.18, 4.92, 65.7, 0.1, 0.2, 0.28, 0.88, 1.01, 0.87, 0.08, 3.14, 0.06, 0.0, 2.37, 1.48, 0.21, 0.02, 0.1, 0.06, 0.24, 0.0, 0.3, 0.0, 0.78, 0.01, 0.01, 0.53, 0.12, 0.0, 0.19, 0.01, 0.02, 0.51, 0.03, 0.02, 0.01, 0.02, 0.01, 0.0, 0.4, 0.28, 0.53, 0.66, 0.07, 0.18, 0.07, 0.0, 0.03, 0.01, 0.0, 0.0], "other_optical_frequencies_cm-1": [30, 31, 137, 162, 209, 236, 276, 301, 355, 573, 623], "highest_polar_longitudinal_frequency_cm-1": 973}, "measured": ["Measured on Na2W2O7 (Cmce): static permittivity 8.1 (ceramic, microwave frequency)."], "ground_state": {"method": "r²SCAN", "program": "dft", "energy_above_hull_meV_per_atom": 9, "magnetic_order": "none"}, "notes_on_the_results": {"notes": ["Of the 89.4 that the ions add to the mean permittivity, 65.7 comes from the vibration at 75 cm⁻¹ (kinetic energy 57% O, 28% W and 15% Na). The lowest vibration that adds 0.1 or more is at 33 cm⁻¹ (96% W), and adds 1.65. The polar vibrations' mean frequency, weighted by what each adds and taken over inverse squares, is 76 cm⁻¹.", "The lowest optical vibration's kinetic energy is 95% W, and the highest one's 96% O.", "The remaining notes are on the crystal's structure and ground state.", "The crystal lies 9 meV per atom above another structure of this formula, a measured one (COD 2106575) in space group Cmce."]}, "run_times": {"this_property": ["r²SCAN DFPT Γ-point phonons, permittivity and Born charges with their ground state (22 atoms, 80 k-points, further k-points of its own for the field's response): 9.7 min on 4 vCPUs (Intel Xeon 6975P-C)."]}}